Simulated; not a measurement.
{"formula": "Mg2Au6Sn", "space_group": "C2/m", "property": "orbital make-up of the electronic states", "method": {"name": "r²SCAN, with Löwdin's projections of the states", "program": "our DFT code", "known_error": "In our tests on 61 crystals, our DFT code and VASP agreed within 0.05 eV on a centre and 1 point on a share nine times in ten, but another choice of orbitals often changes a share by 10 to 60% of itself, and typically moves a centre by 0.1 eV, or by 0.3 for an early metal's d and 0.7 for a metal's p."}, "notes": ["Our DFT code projects the states on free atoms' orbitals, made orthogonal by Löwdin's method, and our own script averages over energy, so counts and shares are approximate.", "A shell's centre is the mean energy of the middle 80% of its filled states, over all its element's atoms, and its marks are the means around their 10% and 90% points. Its count includes its share of the bonds, so a formally empty shell has one too.", "Energies are from the Fermi level, and states are counted down to −12 eV, or −17 for Sn 5s and Sn 5p. A shell may have gaps between its marks, so its centre is a mean and needn't be a level. Weight in a distant band can pull a mark far out, and the centre too.", "Densities of states are of both spins, and are converged to about 5%, except beside narrow peaks and in dips. Those at the Fermi level are averaged over about 0.1 eV, so beside a steep edge they take in its tail.", "These states are calculated without spin–orbit coupling, which would split Au 5d and Sn 5p."], "caution": "Some of these results are doubtful; see the notes after them.", "structure": {"cell": {"a": 9.04, "b": 4.268, "c": 8.721, "beta": 104.54}, "sites": [["Mg", "4i", 0.3144, 0, 0.7568], ["Au", "4i", 0.011, 0, 0.3337], ["Au", "4i", 0.3356, 0, 0.44], ["Au", "4i", 0.3392, 0, 0.1091], ["Sn", "2a", 0, 0, 0]], "relaxed_in": "r²SCAN", "starting_structure": "a calculated one from the Alexandria database"}, "values": {"filled_shells": {"Au 5d": {"electrons_per_atom": 9.8, "centre_eV": -4.79, "lower_mark_eV": -6.4, "upper_mark_eV": -3.0}, "Sn 5s": {"electrons_per_atom": 1.7, "centre_eV": -7.67, "lower_mark_eV": -10.3, "upper_mark_eV": -1.5}, "Sn 5p": {"electrons_per_atom": 3.3, "centre_eV": -3.97, "lower_mark_eV": -7.2, "upper_mark_eV": -0.6}}, "states_at_the_fermi_level_per_eV_per_atom": 0.25, "mean_states_per_eV_per_atom_in_ranges_from_the_fermi_level": {"−1.5 to 0 eV": 0.29, "−0.3 to 0 eV": 0.27, "0 to 0.3 eV": 0.25, "0 to 1.5 eV": 0.27}, "shares_at_the_fermi_level_percent": {"Sn 5p": 22, "Au 5d": 17, "Sn 5s": 4, "the rest": 58}, "states_at_the_fermi_level_per_eV_per_atom_of_its_element": {"Au 5d": 0.064, "Sn 5s": 0.083, "Sn 5p": 0.48}}, "ground_state": {"method": "r²SCAN", "program": "our DFT code", "energy_above_hull_meV_per_atom": 62, "magnetic_order": "none"}, "notes_on_the_results": {"notes": ["Within 1.5 eV of the Fermi level the density of states, per eV and atom and averaged over about 0.1 eV, is highest (0.31) at −0.65 eV. Within 1.5 eV of the Fermi level it is lowest (0.24) at +0.40 eV.", "The rest of the states lies in shells that aren't named, such as most elements' outer s, or in no orbital, as between the atoms. At the Fermi level it is so large that the named shells are a poor description. Most metals' empty p shells aren't projected on, so their neighbours' counts and shares take in part of that weight."]}, "run_times": {"this_property": ["Our DFT code, r²SCAN single point with density of states (9 atoms, 405 k-points, 2,312-point k-mesh for the density of states): 63 s on 16 vCPUs (Intel Xeon)."]}}